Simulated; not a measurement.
{"formula": "Rb3CeBi2Se6", "space_group": "C2/m", "property": "electric field gradients and quadrupole couplings", "method": {"name": "r²SCAN+rVV10", "program": "dft", "known_error": "In our tests on 74 crystals, none a known magnet or with a U, 83 quadrupole couplings lay typically 10% from the measured ones, but small ones can be far off, and in four salts with nearly degenerate d orbitals Fe's Mössbauer splittings were mostly 1.6 to 3 times too large."}, "notes": ["The gradients are for atoms at rest. Vzz is the tensor's principal value of largest size. A coupling is the size of eQVzz/h, for the isotope's tabulated quadrupole moment Q (Stone, IAEA, INDC(NDS)-0833, 2021, and for Bi arXiv:2503.19488). A site's number counts its element's sites in the structure's order. The gradients are calculated with harder PAW data than usual, which can change the gradients at elements other than Bi by about a tenth.", "Spin–orbit coupling is left out, which can move the gradients at and beside Ce and Bi. In our tests it moved some heavy elements' by next to nothing, and Bi's in Bi₂Se₃ by over half.", "The gradients are those of the magnetic state, whose order, uneven filling of the orbitals or slight distortion can give a site a gradient or an asymmetry that the structure's symmetry forbids. Where it makes a site's atoms differ, the largest is given. An NQR line leaves out the hyperfine field of that order, which would split it.", "The remaining notes are on the crystal's structure and ground state.", "r²SCAN leaves the 4f electron of trivalent Ce at the Fermi level, which can make an insulator a metal. A partly filled 4f shell has several states in r²SCAN, and a calculation can end in one that is up to 0.1 eV per atom above the lowest.", "The ground state's two gaps alone don't show whether spin–orbit coupling has inverted the bands.", "With spin–orbit coupling a gap in r²SCAN+rVV10 is usually too narrow, unless the bands are inverted, so it needn't be nearer the real one than the gap without.", "r²SCAN+rVV10 can choose the wrong magnetic order, or give one to a crystal that really has none."], "caution": "The crystal's structure or ground state is in some doubt; see the notes after the results.", "values": {"sites": {"Rb1": {"Vzz_1e21_V_per_m2": -4.61, "asymmetry": 0.08, "isotope": "87Rb", "quadrupole_coupling_size_MHz": 14.9, "highest_NQR_line_MHz": 7.44}, "Rb2": {"Vzz_1e21_V_per_m2": -4.5, "asymmetry": 0.06, "isotope": "87Rb", "quadrupole_coupling_size_MHz": 14.5, "highest_NQR_line_MHz": 7.27}, "Ce": {"Vzz_1e21_V_per_m2": null}, "Bi": {"Vzz_1e21_V_per_m2": -2.77, "asymmetry": 0.0, "Vzz_axis": "at 57° to its shortest bond (to Se)", "isotope": "209Bi", "quadrupole_coupling_size_MHz": 28.2, "highest_NQR_line_MHz": 4.7}, "Se1": {"Vzz_1e21_V_per_m2": -14.5, "asymmetry": 0.16}, "Se2": {"Vzz_1e21_V_per_m2": -14.5, "asymmetry": 0.16}}}, "structure": {"cell": {"a": 7.492, "b": 12.98, "c": 8.296, "beta": 107.52}, "sites": [["Rb", "2a", 0, 0, 0], ["Rb", "4g", 0, 0.3333, 0], ["Ce", "2d", 0, 0.5, 0.5], ["Bi", "4h", 0, 0.1667, 0.5], ["Se", "4i", 0.2317, 0, 0.7045], ["Se", "8j", 0.2364, 0.3318, 0.7045]], "relaxed_in": "r²SCAN+rVV10", "starting_structure": "a calculated one from the Alexandria database"}, "ground_state": {"method": "r²SCAN+rVV10", "program": "dft", "energy_above_hull_meV_per_atom": 0, "magnetic_order": "ferromagnetic", "kind_of_order_is_decided_in_this_method": false}, "notes_on_the_results": {"notes": ["In 10²¹ V/m², Vzz comes out as +4.12 (asymmetry 0.01) at Ce. That isn't given as a value, since the f shell may be partly filled, and this calculation can't be relied on for which of its orbitals are filled.", "The remaining notes are on the crystal's structure and ground state.", "The magnetic order is undecided, since the lowest states are too close to rank with confidence. The spins lie 7.5 Å or more apart and hardly couple, so they would be paramagnetic at all but the lowest temperatures.", "Beside the open 4f shell of trivalent Ce, the gap in r²SCAN+rVV10 usually opens at the 4f levels, and one of this size was typically a third of HSE06's in our tests."]}, "run_times": {"this_property": ["r²SCAN+rVV10 single point with electric field gradients (12 atoms, 100 k-points, spin-polarised, 800 eV cutoff): 25 min on 16 vCPUs (Intel Xeon).", "r²SCAN+rVV10 single point (12 atoms, 100 k-points, spin-polarised): 9.7 min on 16 vCPUs (Intel Xeon).", "Together these used 9.4 vCPU-hours."]}}